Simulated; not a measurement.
{"step": "CH3CCH* → CH2CCH* + H*", "face": "Mo(110)", "about": "Part of a network of reactions for the thermal atomic layer deposition of Mo on itself. The slab was cut from the crystal at rev-vdW-DF2's lattice (a = 3.149 Å), and is 6.7 Å thick, with its lowest 50% of atoms held. In rev-vdW-DF2's tests of this slab with Cl, CO and an adatom, a finer k-mesh than the energies' moved an energy of adsorption by up to 0.03 eV (1.5%), a wider cell (where the site was the same) by 0.02 eV (0.8%), and more held layers by 0.02 eV (0.9%), where the percentages are of those energies' mean size. ", "method": "Plane-wave PAW DFT in our DFT code. rev-vdW-DF2 made the structures and vibrations, from starts that learned potentials proposed, and r²SCAN+rVV10, optB88-vdW and RPBE are single points on those structures. optB88-vdW is close kin to rev-vdW-DF2, so their agreement shows little, and RPBE has no dispersion, so it binds large fragments too weakly. A star marks what is adsorbed. Each fragment is alone in its cell on a clean face, where a film that grows is crowded and rough. Energies are electronic, with no zero-point energy unless they say so. The slab is Mo64, with its lowest 32 atoms held, in a cell of 1.12 nm² by 22.5 Å, with a dipole correction. Its k-mesh is 2×2 shifted for structures and 3×3 for energies, which are extrapolated from a Gaussian smearing of 0.2 eV. Each energy had a search for lower electronic states. rev-vdW-DF2's also tested for a magnet, and the other methods have spin only where it found one. Wavenumbers are with the slab held still, so by the reduced mass the stretch of a bond to one of its atoms is too low, by up to about half where that atom is much the lighter. Reactants and products are each at their lowest found, and apart, from runs that aren't among those timed here. Free molecules and solids were relaxed in rev-vdW-DF2 too, in cells and meshes of their own, and each method has one cutoff for them and the slab. Atoms count as bonded within 1.22 times the sum of their covalent radii plus 0.1 Å, and hollows of different stacking aren't told apart.", "search": "The learned potential PET-MAD began 18 scans and 40 guesses with the bonds half made, and refined the lowest, which it also tried at 24 other places. DFT tried 2 of the lowest paths, and a lower one may exist. Moves between sites and conformers are taken to be faster than the step. One calculator jumped between all these structures, which is the likely cause of any warning on its trajectory's energy.", "known_errors": ["Against 15 barriers of small molecules on Ru, Rh, Ir and NiAl, derived from measurements (three are those of functionals that match molecular beams, one of them RPBE), the mean absolute error was 0.41 eV (46% of the mean size) in rev-vdW-DF2, 0.50 (55%) in r²SCAN+rVV10, 0.35 (39%) in optB88-vdW and 0.16 (18%) in RPBE. On average rev-vdW-DF2 put the 7 from the gas 0.56 eV (77%) too low, the 5 splittings on the surface 0.29 eV (31%) too low and the 3 recombinations 0.28 eV (22%) too high. In rev-vdW-DF2, 29 differences between them of over 0.2 eV (0.87 on average) were 58% off, and 86% had the right sign. So rev-vdW-DF2 missed our pass mark (0.2 eV and 25%, with differences under 50% off and 85% right in sign). RPBE met it. Trends between faces are barely tested. No measured case had a halogen, a precursor or a large ligand, or was on Mo or a silicide.", "A random 162 steps were searched again on PET-MAD alone, about three times as hard and from another seed. In rev-vdW-DF2 its top was over 0.1 eV lower (about 14% of a typical barrier) in 24, and that much higher in 11. Only 10 of the lower ones were converged saddles that lead to the products, and those were at most 0.5 eV lower.", "As a test of the program alone, VASP made r²SCAN+rVV10 single points on the same structures for 1099 steps of smaller fragments without spin. Its barriers differed from our DFT code's by a mean 0.004 eV (0.6% of their mean size), and by at most 0.03."], "outcome": "The top is a saddle that was converged on DFT's forces, with a negative curvature along its mode. DFT relaxations from its two sides gave the structures before and after it. Those could stop at 0.05 eV/Å, so either may be a shelf and no true minimum.", "top_above_the_reactants_eV": {"rev-vdW-DF2": 0.67, "r²SCAN+rVV10": 0.7, "optB88-vdW": 0.74, "RPBE": 0.77, "range": "0.10 eV, 14% of their mean size (0.07 eV without RPBE)"}, "top_above_the_free_molecule_eV": {"rev-vdW-DF2": -3.36, "r²SCAN+rVV10": -3.66, "optB88-vdW": -3.15, "RPBE": -2.32, "range": "1.34 eV, 43% of their mean size (0.51 eV without RPBE)", "signs": "agree"}, "reaction_energy_eV": {"rev-vdW-DF2": 0.11, "r²SCAN+rVV10": 0.1, "optB88-vdW": 0.16, "RPBE": 0.22, "range": "0.12 eV, 81% of their mean size (0.06 eV without RPBE)", "signs": "agree"}, "rates": {"about": "By transition-state theory, at kT/h over the highest in free energy of the top and the two sides, with no tunnelling, diffusion or count of equivalent paths. Where two fragments meet, a constant is per site, and is to be multiplied by both coverages. The adsorbate's atoms vibrate harmonically on a rigid slab, with imaginary modes and those under 50 cm⁻¹ raised to that, which understates the entropy of what is loosely bound.", "°C": [200, 300, 400], "forward": {"rev-vdW-DF2_zero_point_change_to_the_top_eV": -0.16, "rev-vdW-DF2_prefactor_over_the_top_at_300_°C_per_s": "4.3e+12", "log10_rate_constant_per_s": {"rev-vdW-DF2": [7.2, 8.2, 8.9], "r²SCAN+rVV10": [6.8, 7.9, 8.7], "optB88-vdW": [6.4, 7.5, 8.4], "RPBE": [6.0, 7.2, 8.1], "range": [1.2, 1.0, 0.8], "range_without_RPBE": [0.8, 0.7, 0.5]}}, "backward": {"rev-vdW-DF2_zero_point_change_to_the_top_eV": -0.01, "rev-vdW-DF2_prefactor_over_the_top_at_300_°C_per_s": "1.0e+13", "log10_rate_constant_per_s": {"rev-vdW-DF2": [7.2, 8.3, 9.0], "r²SCAN+rVV10": [6.7, 7.8, 8.6], "optB88-vdW": [6.9, 8.0, 8.8], "RPBE": [7.1, 8.2, 9.0], "range": [0.5, 0.5, 0.4], "range_without_RPBE": [0.5, 0.5, 0.4]}}, "from_the_gas": {"about": "Of an ideal gas that is trapped at every collision, and then either leaves or takes this step, on 15 sites a nm².", "collisions_per_site_and_s_at_10_Pa": [13000.0, 12000.0, 11000.0], "log10_chance_per_collision": {"rev-vdW-DF2": [0.0, 0.0, 0.0], "r²SCAN+rVV10": [0.0, 0.0, 0.0], "optB88-vdW": [0.0, 0.0, 0.0], "RPBE": [0.0, 0.0, 0.0], "range": [0.0, 0.0, 0.0], "range_without_RPBE": [0.0, 0.0, 0.0]}}}, "in_rev-vdW-DF2": {"apart": {"CH3CCH*": "C to 3 Mo (×2)", "CH2CCH*": "C to 3 Mo (×2); C to 1 Mo", "H*": "H to 3 Mo"}, "along_the_path": {"before": {"eV_against_the_top_on_the_structures_mesh": -0.68, "parting_C4–H6_Å": 1.11, "bonded": "C to 3 Mo (×2)"}, "top": {"eV_against_the_top_on_the_structures_mesh": 0.0, "parting_C4–H6_Å": 1.64, "bonded": "C to 3 Mo (×2); C to 1 Mo; H to 1 Mo"}, "after": {"eV_against_the_top_on_the_structures_mesh": -0.42, "parting_C4–H6_Å": 2.54, "bonded": "C to 3 Mo (×2); C to 1 Mo; H to 3 Mo"}}, "at_the_top": {"bonds_to_the_slab_Å": {"C1–Mo(s)": [2.17, 2.31, 2.34], "C3–Mo(s)": [2.12, 2.27, 2.34], "C4–Mo(s)": [2.35], "H6–Mo(s)": [1.82]}, "own_bonds_Å": {"C1–H2": 1.1, "C1–C3": 1.42, "C3–C4": 1.44, "C4–H5": 1.1, "C4–H7": 1.09}, "bader_charge_e": -1.29, "bader_charges_e": {"C1": -0.58, "H2": 0.06, "C3": -0.58, "C4": -0.1, "H5": 0.05, "H6": -0.19, "H7": 0.05}, "work_function_eV": {"clean": 4.84, "with_it": 4.4}, "d_band_centre_of_the_bonded_atoms_when_clean_eV": -0.21, "largest_move_of_a_slab_atom_Å": 0.12, "wavenumbers_cm-1": "961i 170 228 275 310 352 389 436 561 763 788 895 996 1008 1053 1341 1398 1640 2939 2982 3060", "structure_Å": "C1 0.00 0.00 1.58; H2 -0.38 0.29 2.58; C3 1.13 -0.87 1.54; C4 2.13 -1.43 2.41; H5 2.72 -0.73 3.01; H6 3.49 -1.83 1.58; H7 1.91 -2.38 2.91; Mo(s) 1.48 0.90 0.05; Mo(s) -0.35 -1.73 0.05; Mo(s) -1.28 0.88 0.07; Mo(s) 2.44 -1.71 0.10"}}, "notes": ["No barrier was sought between the gas and its adsorbed state."], "run_times": ["a search for a fragment's poses with the learned potential PET-MAD (71 atoms): 104 s on 16 vCPUs (AMD EPYC).", "a search for a step's saddles with the learned potential PET-MAD (71 atoms): 380 s on 16 vCPUs (AMD EPYC).", "rev-vdW-DF2 search for a saddle and its ends in our DFT code, with the learned potential PET-MAD choosing the steps (71 atoms): 507 s on 16 vCPUs (AMD EPYC).", "rev-vdW-DF2 relaxation of a slab in our DFT code (64 atoms): 29 s on 16 vCPUs (AMD EPYC).", "rev-vdW-DF2 single point on a slab in our DFT code, with a search for lower electronic states, 3 runs (64 to 71 atoms): 19 to 242 s each on 16 vCPUs (AMD EPYC).", "r²SCAN+rVV10 single point on a slab in our DFT code, with a search for lower electronic states, 2 runs (64 to 71 atoms): 119 to 123 s each on 16 vCPUs (AMD EPYC).", "optB88-vdW single point on a slab in our DFT code, with a search for lower electronic states, 2 runs (64 to 71 atoms): 37 to 38 s each on 16 vCPUs (AMD EPYC).", "RPBE single point on a slab in our DFT code, with a search for lower electronic states, 2 runs (64 to 71 atoms): 32 to 41 s each on 16 vCPUs (AMD EPYC).", "rev-vdW-DF2 force constants of an adsorbate by finite differences in our DFT code, 2 runs (71 atoms): 203 to 402 s each on 16 vCPUs (AMD EPYC)."]}